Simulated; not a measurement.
{"formula": "CaVSi2O7", "space_group": "C2", "property": "electronic permittivity and Born charges", "method": {"name": "HSE06 perturbation theory, with the ions held, on the structure from r²SCAN+U (U = 1 eV on V), in its magnetic order", "program": "dft", "known_error": "In our tests of HSE06 on 15 magnetic insulators, beside four in which it gave no value or didn't finish, the electronic permittivity was typically 6% from the measured one, and no crystal's mean error was much over 10%, except in two compounds of Eu, whose values were 20 and 51% too high."}, "notes": ["The indices and the reflectance, at normal incidence, hold well below the gap and above the vibrations, and the polarisability is by Clausius and Mossotti's relation. A single permittivity is a mean over directions, and the single index and the reflectance follow from the mean electronic permittivity. The principal indices are listed lowest first, and the birefringence is their spread.", "Tensors have x along a and y in the plane of a and b, and a Born tensor is that of the atom at its site's listed position, with a row for each direction of the field. An element's sites are numbered in the structure's order.", "The structure's stability wasn't tested in HSE06.", "The remaining notes are on the crystal's structure and ground state.", "r²SCAN+U can choose the wrong magnetic order, or give one to a crystal that really has none.", "A U can give moments to a compound with one d electron that really has none, as it does the metal SrVO₃, and VO₂, whose ions really pair."], "caution": "Some of these results are doubtful; see the notes after them.", "structure": {"cell": {"a": 6.645, "b": 8.261, "c": 4.558, "beta": 99.53}, "sites": [["Ca", "2a", 0, 0, 0], ["V", "2a", 0, 0.6038, 0], ["Si", "4c", 0.2161, 0.2763, 0.4245], ["O", "2b", 0, 0.1993, 0.5], ["O", "4c", 0.1256, 0.7858, 0.27], ["O", "4c", 0.1749, 0.4428, 0.2384], ["O", "4c", 0.2124, 0.6341, 0.7904]], "relaxed_in": "r²SCAN+U (U = 1 eV on V)", "starting_structure": "a calculated one from the Alexandria database"}, "values": {"electronic_permittivity": 3.59, "refractive_index": 1.89, "principal_refractive_indices": [1.869, 1.874, 1.936], "birefringence": 0.067, "reflectance_below_the_gap": 0.095, "electronic_polarisability_Å3_per_formula_unit": 13.6, "electronic_permittivity_tensor": [[3.7, 0, -0.1], [0, 3.51, 0], [-0.1, 0, 3.54]], "born_charges_e": [{"site": "Ca", "mean": 2.47, "tensor": [[2.8, 0, 0.28], [0, 2.57, 0], [0.04, 0, 2.04]]}, {"site": "V", "mean": 5.05, "tensor": [[5.59, 0, -0.35], [0, 4.68, 0], [-0.25, 0, 4.87]]}, {"site": "Si", "mean": 3.86, "tensor": [[3.88, -0.9, -0.19], [-0.48, 3.63, -0.54], [-0.18, 0.02, 4.08]]}, {"site": "O1", "mean": -2.07, "tensor": [[-3.09, 0, 0.46], [0, -1.51, 0], [0.58, 0, -1.61]]}, {"site": "O2", "mean": -2.08, "tensor": [[-1.65, -0.32, -0.62], [-0.34, -1.98, -0.46], [-0.75, -0.39, -2.62]]}, {"site": "O3", "mean": -2.21, "tensor": [[-1.79, 0.91, -0.36], [0.77, -2.85, 1.16], [-0.38, 1.05, -2.01]]}, {"site": "O4", "mean": -2.29, "tensor": [[-3.09, -0.57, 0.98], [-0.4, -1.68, 0.53], [1.13, 0.64, -2.1]]}]}, "ground_state": {"method": "r²SCAN+U", "program": "dft", "energy_above_hull_meV_per_atom": 56, "magnetic_order": "ferromagnetic"}, "notes_on_the_results": {"notes": ["Where the gap without exact exchange is narrow or closed, as it is here, HSE06's electronic permittivity can be far off."]}, "run_times": {"this_property": ["HSE06 single point (11 atoms, 36 k-points, spin-polarised): 68 s on 16 vCPUs (AMD EPYC).", "HSE06 DFPT permittivity and Born charges with their ground state (11 atoms, 36 k-points, further k-points of its own for the field's response, spin-polarised): 1.8 min on 16 vCPUs (AMD EPYC).", "Together these used 46 vCPU-minutes."]}}